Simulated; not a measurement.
{"formula": "Ba2Si3O8", "space_group": "P2_1", "property": "pair of antisites", "of": {"defect": "Ba and Si on each other's sites", "charge": 0}, "method": {"name": "r²SCAN supercell, relaxed in a fixed cell", "program": "dft", "known_error": "It wasn't checked against measurement; in our tests larger cells changed it by up to 0.52 eV, and may change it by more where the two atoms aren't neighbours or leave their sites."}, "notes": ["Only the neutral defect was calculated, though in a crystal with a gap a charged one may cost less.", "An element's sites are numbered in the order in which the structure lists them.", "The remaining notes are on the crystal's structure and ground state.", "The gap in r²SCAN is typically 20 to 30% too narrow, by our tests."], "values": {"energy_to_exchange_two_nearby_atoms_eV": null}, "structure": {"cell": {"a": 12.47, "b": 4.693, "c": 13.992, "beta": 93.49}, "sites": [["Ba", "2a", 0.0819, 0, 0.1107], ["Ba", "2a", 0.083, 0.9547, 0.6112], ["Ba", "2a", 0.356, 0.4678, 0.5308], ["Ba", "2a", 0.3568, 0.4554, 0.0329], ["Si", "2a", 0.1498, 0.0221, 0.3886], ["Si", "2a", 0.1506, 0.9311, 0.8884], ["Si", "2a", 0.2236, 0.4323, 0.7752], ["Si", "2a", 0.224, 0.5289, 0.2758], ["Si", "2a", 0.4715, 0.5256, 0.812], ["Si", "2a", 0.475, 0.5268, 0.3123], ["O", "2a", 0.0293, 0.9531, 0.4153], ["O", "2a", 0.0309, 0.0097, 0.9152], ["O", "2a", 0.1409, 0.6031, 0.8424], ["O", "2a", 0.1469, 0.356, 0.3475], ["O", "2a", 0.184, 0.8576, 0.2898], ["O", "2a", 0.1898, 0.1003, 0.7923], ["O", "2a", 0.213, 0.4494, 0.1659], ["O", "2a", 0.2135, 0.499, 0.6644], ["O", "2a", 0.2352, 0.9539, 0.9787], ["O", "2a", 0.2347, 0.9815, 0.4778], ["O", "2a", 0.3428, 0.49, 0.8272], ["O", "2a", 0.3457, 0.4971, 0.3253], ["O", "2a", 0.4649, 0.9468, 0.5886], ["O", "2a", 0.4657, 0.9443, 0.0901], ["O", "2a", 0.4962, 0.8587, 0.7855], ["O", "2a", 0.4986, 0.3592, 0.7136]], "relaxed_in": "r²SCAN", "starting_structure": "a calculated one from the Materials Project"}, "ground_state": {"method": "r²SCAN", "program": "dft", "energy_above_hull_meV_per_atom": 0, "magnetic_order": "none"}, "notes_on_the_results": {"notes": ["Its energy isn't settled. Of the 50 atoms over 5.0 Å away, it moves 3 by more than the 0.5 Å that is allowed. The largest such move is O's 0.80 Å, so the supercell may be too small for it, or the crystal unstable. In a supercell of 104 atoms that repeats every 9.4 Å, the calculation gave 4.65 eV for the exchange of Ba4–Si5 (3.50 Å). A lone swap's energy in this crystal may be very different, so nothing here counts as a value."]}, "run_times": {"this_property": ["The learned potential PET-OMat, relaxations of a supercell with an antisite pair (104 atoms, 38 defect positions): 11 min on 16 vCPUs (AMD EPYC).", "r²SCAN relaxation in a fixed cell, 5 runs (104 atoms, 4 k-points): from 51 s (8 steps) to 3.5 min (35 steps) on 16 vCPUs (AMD EPYC), summing to 8.2 min.", "r²SCAN single point, 10 runs: from 16 s (52 atoms, 24 k-points) to 56 s (104 atoms, 4 k-points, spin-polarised) on 16 vCPUs (AMD EPYC), summing to 7.2 min.", "r²SCAN single point (52 atoms, 8 k-points): 27 s on 4 vCPUs (AMD EPYC).", "Together these used 7.0 vCPU-hours.", "Its runs, timed or not, include those on the perfect crystal."]}}